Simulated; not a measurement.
{"formula": "C6H8ClNO", "space_group": "P2_1/c", "property": "spin–orbit splittings at the band edges", "method": {"name": "r²SCAN with spin–orbit coupling", "program": "dft", "known_error": "In our tests on 11 semiconductors with no atom heavier than tellurium, r²SCAN's split-off energies were typically 5% under the measured ones (in Carrier and Wei, arXiv:cond-mat/0403409), while its gaps are usually too narrow, and its spin splittings have had only one test against measurement (Sakano et al., arXiv:1205.3005)."}, "notes": ["The bands, and so the gap, were made self-consistent with spin–orbit coupling, with no atom moved.", "The crystal has an inversion, which with time reversal keeps every level twofold, so no band's spins are split.", "Coordinates of k are in the reciprocal axes of the conventional cell.", "The remaining notes are on the crystal's structure and ground state.", "In a crystal of molecules, the gap in r²SCAN+rVV10 was typically 35 to 45% narrower than by G₀W₀ in our tests."], "structure": {"cell": {"a": 6.8, "b": 8.109, "c": 12.509, "beta": 110.66}, "sites": [["C", "4e", 0.1396, 0.1711, 0.4942], ["C", "4e", 0.1487, 0.4005, 0.3563], ["C", "4e", 0.18, 0.1555, 0.9659], ["C", "4e", 0.197, 0.5626, 0.3407], ["C", "4e", 0.2758, 0.6687, 0.434], ["C", "4e", 0.3052, 0.6078, 0.5412], ["H", "4e", -0.0228, 0.138, 0.4429], ["H", "4e", 0.0931, 0.1833, 0.7845], ["H", "4e", 0.1778, 0.6057, 0.2557], ["H", "4e", 0.2414, 0.0895, 0.4664], ["H", "4e", 0.2846, 0.0913, 0.1363], ["H", "4e", 0.3091, 0.0967, 0.6459], ["H", "4e", 0.3166, 0.7047, 0.9233], ["H", "4e", 0.3704, 0.679, 0.6192], ["O", "4e", 0.172, 0.3473, 0.1107], ["N", "4e", 0.2555, 0.05, 0.0533], ["Cl", "4e", 0.4254, 0.0406, 0.3155]], "relaxed_in": "r²SCAN+rVV10", "starting_structure": "a measured one from the Crystallography Open Database"}, "values": {"r²SCAN_gap_without_the_coupling_eV": 3.4, "r²SCAN_gap_with_the_coupling_eV": 3.39, "valence_top_at": "near k = (0.08, 0, −0.42)", "conduction_bottom_at": "near k = (0.08, 0, −0.42)", "valence_spin_splitting_meV": 0, "valence_spin_splitting_coefficient_α_eV_Å": 0, "conduction_spin_splitting_meV": 0, "conduction_spin_splitting_coefficient_α_eV_Å": 0}, "ground_state": {"method": "r²SCAN+rVV10", "program": "dft", "energy_above_hull_meV_per_atom": 200, "magnetic_order": "none"}, "notes_on_the_results": {"notes": ["Without the coupling, neither edge is a threefold level that lies clear of the other bands, so no split-off energy is given.", "The remaining notes are on the crystal's structure and ground state.", "Another structure of this formula, a measured one (COD 7207517) in space group P2_1/c too, made of separate Cl and C₆H₈ON groups whose atoms are bonded differently, lies 37 meV per atom below the crystal."]}, "run_times": {"this_property": ["r²SCAN single point, 2 runs (68 atoms): 8 s (16 k-points) and 27 s (72 k-points) on 16 vCPUs (Intel Xeon).", "r²SCAN single point with band energies, 3 runs (68 atoms, 16 k-points): from 17 s (bands at 11 k-points) to 40 s (bands at 69 k-points) on 16 vCPUs (Intel Xeon), summing to 90 s.", "r²SCAN+SOC single point with band energies (68 atoms, 16 k-points, with a search for the band edges over many further k-points): 46 s on 16 vCPUs (Intel Xeon).", "Together these used 46 vCPU-minutes."]}}